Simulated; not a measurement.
{"formula": "La4Au3Sn", "space_group": "Pmm2", "property": "magnetic ground state among collinear orders", "method": {"name": "r²SCAN", "program": "dft", "known_error": "On metals with no moment on V to Ni or in an f shell in our tests, it told rightly whether a magnet has a net moment or is an antiferromagnet in 4 of 7, gave moments to 7 of 18 that have no magnetic order, and made weak magnets' moments several times too large. Its competing phases and elements may have used any of our builds. Put on one zero, their energies agreed within 0.13 meV per atom in nine of ten, but about one magnetic run in fifty ended in another state."}, "notes": ["The moments are spins alone, and a site's is that within a sphere whose radius is about 0.4 of its atom's shortest bond.", "A label such as La1 counts that element's sites, in the structure's order.", "The values with spin–orbit coupling rest on a further run, with no atom moved and the spins started along c. All the others leave it out.", "The polarisation is averaged over about 0.1 eV."], "caution": "Some of these results are doubtful; see the notes after them.", "values": {"magnetic_order": "ferromagnetic", "kind_of_order_is_decided_in_this_method": false, "net_moment_μB_per_formula_unit": 0.3, "magnetisation_T": 0.015, "site_moments_μB": {"La1": 0.05}, "spin_polarisation_at_fermi_level_percent": 5, "with_spin_orbit": {"net_spin_moment_μB_per_formula_unit": 0.15}, "without_it_on_the_same_k_points": {"net_spin_moment_μB_per_formula_unit": 0.19}, "list_of_orders": [{"order": "parallel spins", "energy_meV_per_magnetic_atom": -1.5}, {"order": "no moments", "energy_meV_per_magnetic_atom": 0}]}, "structure": {"cell": {"a": 4.24, "b": 4.735, "c": 11.578}, "sites": [["La", "1a", 0, 0, 0], ["La", "1b", 0, 0.5, 0.2857], ["La", "1c", 0.5, 0, 0.5083], ["La", "1d", 0.5, 0.5, 0.7718], ["Au", "1a", 0, 0, 0.7259], ["Au", "1b", 0, 0.5, 0.5579], ["Au", "1c", 0.5, 0, 0.2341], ["Sn", "1d", 0.5, 0.5, 0.0625]], "relaxed_in": "r²SCAN", "starting_structure": "a calculated one from the Alexandria database"}, "ground_state": {"method": "r²SCAN", "program": "dft", "energy_above_hull_meV_per_atom": 45}, "notes_on_the_results": {"notes": ["By their coarse meshes of k-points, the list's energies can be several meV off.", "The magnetic order is undecided, since the lowest states are too close to rank with confidence. One of them has no moments, and the values are for another. DFT often gives a metal weak moments that the real one lacks, so this one's may not be real.", "No state is clearly lower than this one, of those found from eight collinear starts. The list's distances and energies, per magnetic atom, are from rougher runs with fewer k-points, on the structure relaxed from parallel spins. With the full k-points, and relaxed only where that promised a gain, the best other state lies 0.8 meV per magnetic atom higher. Most of the moment lies outside the spheres of the atoms that count as magnetic, so these energies aren't couplings between those atoms' spins. One rougher run, whose opposed spins are slight within the atomic spheres, ended 1.4 meV per magnetic atom below parallel spins, and isn't counted among the other states. The atoms that count as magnetic here are half of the La.", "Its states at the Fermi level have no value with spin–orbit coupling, since the ground state and the further runs with it and without it don't all have the same net moment, which may or may not be the coupling's doing."]}}